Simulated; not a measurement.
{"formula": "ZrNiGe", "space_group": "P2_1/m", "property": "orbital make-up of the electronic states", "method": {"name": "r²SCAN, with Löwdin's projections of the states", "program": "our DFT code", "known_error": "In our tests on 61 crystals, our DFT code and VASP agreed within 0.05 eV on a centre and 1 point on a share nine times in ten, but another choice of orbitals often changes a share by 10 to 60% of itself, and typically moves a centre by 0.1 eV, or by 0.3 for an early metal's d and 0.7 for a metal's p."}, "notes": ["Our DFT code projects the states on free atoms' orbitals, made orthogonal by Löwdin's method, and our own script averages over energy, so counts and shares are approximate.", "A shell's centre is the mean energy of the middle 80% of its filled states, over all its element's atoms, and its marks are the means around their 10% and 90% points. Its count includes its share of the bonds, so a formally empty shell has one too.", "Energies are from the Fermi level, and states are counted down to −12 eV, or −17 for Zr 4d, Ge 4s and Ge 4p. A shell may have gaps between its marks, so its centre is a mean and needn't be a level. Weight in a distant band can pull a mark far out, and the centre too.", "Densities of states are of both spins, and are converged to about 5%, except beside narrow peaks and in dips. Those at the Fermi level are averaged over about 0.1 eV, so beside a steep edge they take in its tail.", "The rest of the states lies in shells that aren't named, such as most elements' outer s, or in no orbital, as between the atoms. Most metals' empty p shells aren't projected on, so their neighbours' counts and shares take in part of that weight."], "caution": "The crystal's structure or ground state is in some doubt; see the notes after the results.", "values": {"filled_shells": {"Zr 4d": {"electrons_per_atom": 3.1, "centre_eV": -2.63, "lower_mark_eV": -6.8, "upper_mark_eV": -0.7}, "Ni 3d": {"electrons_per_atom": 8.9, "centre_eV": -2.21, "lower_mark_eV": -3.7, "upper_mark_eV": -1.1}, "Ge 4s": {"electrons_per_atom": 1.3, "centre_eV": -9.6, "lower_mark_eV": -10.5, "upper_mark_eV": -6.5}, "Ge 4p": {"electrons_per_atom": 3.2, "centre_eV": -3.56, "lower_mark_eV": -5.6, "upper_mark_eV": -1.2}}, "states_at_the_fermi_level_per_eV_per_atom": 0.29, "mean_states_per_eV_per_atom_in_ranges_from_the_fermi_level": {"−1.5 to 0 eV": 0.69, "−0.3 to 0 eV": 0.3, "0 to 0.3 eV": 0.44, "0 to 1.5 eV": 0.57}, "shares_at_the_fermi_level_percent": {"Zr 4d": 49, "Ni 3d": 35, "Ge 4p": 11, "Ge 4s": 1, "the rest": 4}, "states_at_the_fermi_level_per_eV_per_atom_of_its_element": {"Zr 4d": 0.42, "Ni 3d": 0.3, "Ge 4s": 0.006, "Ge 4p": 0.094}}, "structure": {"cell": {"a": 6.467, "b": 3.9, "c": 11.069, "beta": 90.04}, "sites": [["Zr", "2e", 0.0133, 0.25, 0.2997], ["Zr", "2e", 0.5148, 0.25, 0.3733], ["Zr", "2e", 0.6642, 0.25, 0.0742], ["Ni", "2e", 0.0041, 0.25, 0.9105], ["Ni", "2e", 0.1441, 0.25, 0.542], ["Ni", "2e", 0.6493, 0.25, 0.7935], ["Ge", "2e", 0.2324, 0.25, 0.0918], ["Ge", "2e", 0.2747, 0.25, 0.7527], ["Ge", "2e", 0.7686, 0.25, 0.5746]], "relaxed_in": "r²SCAN", "starting_structure": "a calculated one from the Alexandria database"}, "ground_state": {"method": "r²SCAN", "program": "our DFT code", "energy_above_hull_meV_per_atom": 42, "magnetic_order": "none"}, "notes_on_the_results": {"notes": ["Within 1.5 eV of the Fermi level the density of states, per eV and atom and averaged over about 0.1 eV, is highest (1.34) at the lower end of that range. Within 1.5 eV of the Fermi level it is lowest (0.26) at −0.10 eV.", "The remaining notes are on the crystal's structure and ground state.", "The crystal lies 42 meV per atom above another structure of this formula, one built by analogy with a form of ZrNiSn, in space group F-43m.", "Another structure of this formula, one from the Materials Project in space group Pnma, lies 9 meV per atom below the crystal."]}, "run_times": {"this_property": ["Our DFT code, r²SCAN single point with density of states (18 atoms, 216 k-points, 1,020-point k-mesh for the density of states): 91 s on 16 vCPUs (Intel Xeon)."]}}